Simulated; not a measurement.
{"formula": "Ca5FeO6", "space_group": "C2/m", "property": "altermagnetism and spin splitting", "method": {"name": "r²SCAN+U (U = 2.5 eV on Fe)", "program": "dft", "known_error": "Its classing of a given order agreed with a second analysis for all 137 antiferromagnets in our tests, so it is as sure as the calculated order and structure."}, "notes": ["These values belong to the calculated collinear order, which may well not be the real one, and another order would have others.", "The remaining notes are on the crystal's structure and ground state.", "In our tests on oxides, the gap in r²SCAN with a U missed measured ones by 0.5 eV on average, and was about as often too wide as too narrow.", "r²SCAN+U can choose the wrong magnetic order, or give one to a crystal that really has none."], "caution": "The crystal's structure or ground state is in some doubt; see the notes after the results.", "values": {"is_altermagnet": false, "largest_spin_moment_within_a_sphere_μB": 3.5}, "structure": {"cell": {"a": 5.752, "b": 10.073, "c": 5.743, "beta": 108.51}, "sites": [["Ca", "2a", 0, 0, 0], ["Ca", "4g", 0, 0.335, 0], ["Ca", "4h", 0, 0.1695, 0.5], ["Fe", "2d", 0, 0.5, 0.5], ["O", "4i", 0.2674, 0, 0.7313], ["O", "8j", 0.2484, 0.1646, 0.2476]], "relaxed_in": "r²SCAN+U (U = 2.5 eV on Fe)", "starting_structure": "a calculated one from the Alexandria database"}, "ground_state": {"method": "r²SCAN+U", "program": "dft", "energy_above_hull_meV_per_atom": 34, "magnetic_order": "antiferromagnetic", "kind_of_order_is_decided_in_this_method": false}, "notes_on_the_results": {"notes": ["In the calculated order, spins are opposed in half of the Fe–Fe pairs at 5.75 Å and in none at 5.80 Å. The real crystal's pattern can be another.", "It isn't an altermagnet, since a translation takes one spin's atoms to the other's, which makes the two spins' bands the same at every k-point. None of the orders that were searched is one.", "The remaining notes are on the crystal's structure and ground state.", "The lowest calculated mixture of competing phases rests on the fitted energy of Fe, with which that metal's compounds are usually off by 0.1 eV for each of its atoms, and seldom by over 0.3. Alloys and other metal-rich compounds of Fe are left out in r²SCAN+U, and one of them might lower the mixture.", "The magnetic order is undecided, since the lowest states are too close to rank with confidence.", "The gap depends on the order: in r²SCAN+U and on the same k-points, another state, with a net moment of 4.0 μB per formula unit, has a gap that is 0.25 eV narrower."]}}